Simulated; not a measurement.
{"formula": "Mg5Ti", "space_group": "Pmma", "property": "electric field gradients and quadrupole couplings", "method": {"name": "r²SCAN", "program": "dft", "known_error": "In our tests on 74 crystals, none a known magnet or with a U, 83 quadrupole couplings lay typically 10% from the measured ones, but small ones can be far off, and in four salts with nearly degenerate d orbitals Fe's Mössbauer splittings were mostly 1.6 to 3 times too large."}, "notes": ["The gradients are for atoms at rest. Vzz is the tensor's principal value of largest size. A coupling is the size of eQVzz/h, for the isotope's tabulated quadrupole moment Q (Stone, IAEA, INDC(NDS)-0833, 2021). A site's number counts its element's sites in the structure's order.", "The gradients are those of the magnetic state, whose order, uneven filling of the orbitals or slight distortion can give a site a gradient or an asymmetry that the structure's symmetry forbids. Where it makes a site's atoms differ, the largest is given. An NQR line leaves out the hyperfine field of that order, which would split it.", "The remaining notes are on the crystal's structure and ground state.", "r²SCAN can give a metal moments that are too large, or that the real one lacks, and can choose the wrong order."], "caution": "Some of these results are doubtful; see the notes after them.", "structure": {"cell": {"a": 4.85, "b": 14.94, "c": 3.527}, "sites": [["Mg", "2e", 0.25, 0, 0.2499], ["Mg", "4k", 0.25, 0.1694, 0.7496], ["Mg", "4k", 0.25, 0.3408, 0.2466], ["Ti", "2f", 0.25, 0.5, 0.7384]], "relaxed_in": "r²SCAN", "starting_structure": "a calculated one from the Alexandria database"}, "values": {"sites": {"Mg1": {"Vzz_1e21_V_per_m2": 0.07, "asymmetry": 0.14, "isotope": "25Mg", "quadrupole_coupling_size_MHz": 0.343, "highest_NQR_line_MHz": 0.102}, "Mg2": {"Vzz_1e21_V_per_m2": 0.08, "asymmetry": 0.02, "isotope": "25Mg", "quadrupole_coupling_size_MHz": 0.386, "highest_NQR_line_MHz": 0.116}, "Mg3": {"Vzz_1e21_V_per_m2": -0.49, "asymmetry": 0.89, "isotope": "25Mg", "quadrupole_coupling_size_MHz": 2.34, "highest_NQR_line_MHz": 0.63}, "Ti": {"Vzz_1e21_V_per_m2": 3.01, "asymmetry": 0.83, "Vzz_axis": "along b", "isotope": "49Ti", "quadrupole_coupling_size_MHz": 18.0, "highest_NQR_line_MHz": 3.57}}}, "ground_state": {"method": "r²SCAN", "program": "dft", "energy_above_hull_meV_per_atom": 60, "magnetic_order": "antiferromagnetic"}, "notes_on_the_results": {"notes": ["At Mg1, Mg2 and Mg3, a coarser mesh of k-points may change the gradient by up to a quarter, or by 0.04 × 10²¹ V/m² where it is small.", "Where the asymmetry is near 1, Vzz's sign and axis say little.", "The remaining notes are on the crystal's structure and ground state.", "The crystal's relaxation began in space group P-6m2 with 6 atoms in the primitive cell, and didn't keep that symmetry.", "Against the structure on which the magnetic orders were first compared, the lowest one's relaxation strains the crystal by up to 12.2% and shifts atoms by up to 0.45 Å."]}, "run_times": {"this_property": ["r²SCAN single point with electric field gradients, 2 runs (24 atoms, spin-polarised): 51 s (180 k-points) and 85 s (378 k-points) on 16 vCPUs (AMD EPYC)."]}}